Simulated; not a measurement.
{"material": "amorphous SiO₂/largely crystalline HfO₂ with an oxide layer of 50% La and 50% Sr", "family": "dipole layers between amorphous silica and largely crystalline hafnia", "design": {"dopant": "La", "codopant": "Sr", "share": 50}, "added_cations_1e14_per_cm2": {"La": 3.63, "Sr": 3.63}, "method": "Learned potentials made this structure. NEP89 quenched the two films, and PET-MAD relaxed them, and then, with every mass set to 25 u, melted the middle of the stack at 5000 K, held it at 3200 K for 4.5 ps, cooled it to 1400 K in 9 ps and then to 100 K, and relaxed it. r²SCAN at 500 eV (PAW, Γ point, dipole correction) then relaxed it for up to 12 steps, towards 0.12 eV/Å. Atoms tagged 0 stayed where the potentials put them, and those tagged 2 moved as one body. The undoped stacks' and crystalline oxides' values were calculated beforehand in the DFT code, with the same PAW files. A threshold shift is the vacuum step of a blank, which is the same stack with a layer of HfO₂, less this stack's.", "check_against_measurements": "This method missed its check: for six elements, differences between mean shifts were 0.32 V off, where 0.25 was allowed and predicting no change gives 0.44. That supports a large change's direction, and not its size. The other quantities are unchecked. Measured with Sr alone, in other stacks: the most negative of five caps of unknown dose (Kirsch et al., Applied Physics Letters, 2008), whose shifts were 0.25 to 0.6 V in size (Sivasubramani et al., VLSI Symposium 2007).", "limits": "There is no silicon channel, gate metal or fixed charge, and the layer was put at the interface by hand. The potentials have no explicit long-range electrostatics. PET-MAD's energies favour large dipoles more than r²SCAN's do, so it probably exaggerates differences between layers. The slab's free faces can set its gap. The melt's height is fixed by an assumed volume for each oxide, which the added thickness mostly repeats.", "note": "This is one small glass. Its step scatters from glass to glass by 0.6 to 1.2 V, depending on the layer, so only the mean of many is a prediction. A state's shares are as the DFT code divides it among the atoms, and another division would give other shares.", "zero_of_the_shifts": "The blank only adds HfO₂ to HfO₂, which should shift nothing, yet its vacuum step lies 0.26 ± 0.05 V from that of the stack with no layer, for an unknown cause. So the zero of these shifts is unsure by about that much, and those from the blank were mostly more negative than the measured ones.", "threshold_shift_of_all_cells_V": {"mean": -0.976, "standard_error": 0.083, "cells": 127, "mean_from_the_stack_with_no_layer": -0.716}, "r2SCAN": {"vacuum_step_hafnia_less_silica_eV": -0.775, "slab_gap_eV": 4.311, "highest_filled_state_shares": {"O": 0.94, "Si": 0.0, "Hf": 0.04, "La": 0.01, "Sr": 0.01}, "lowest_empty_state_shares": {"O": 0.4, "Si": 0.0, "Hf": 0.51, "La": 0.09, "Sr": 0.0}, "threshold_shift_V": -0.851, "largest_force_left_eV_per_angstrom": 0.113, "dopants": {"La": {"effective_coordination_number": 5.72, "oxygen_bond_angstrom": 2.442, "share_of_its_oxygens_on_Si": 0.48, "share_of_its_oxygens_on_Hf": 0.52}, "Sr": {"effective_coordination_number": 5.98, "oxygen_bond_angstrom": 2.536, "share_of_its_oxygens_on_Si": 0.64, "share_of_its_oxygens_on_Hf": 0.36}}, "Si_O_Si_bridges": 43, "oxygens_on_one_Si": 11, "O_O_bonds": 0}, "structure_from_the_learned_potentials": {"cell_angstrom": [10.5, 10.5, 29.0], "elements": "O O O Si O Si Si Si O O O O O O Si O Si Si O O O O O O Si O Si O O Si Si Si O Si O O O Si Si O O O O O O O O Si O O O Si O Si O O O O O O Si O Si O Si O Si O Si O Si O O O O O O O Hf O O O O O O Hf Hf Hf O Hf O Hf O O Hf O O O O O O O O O O Hf O O Hf O O O O Hf O Hf Hf O O O O Hf O Hf O O Hf O O O Hf Hf O O Hf Hf Hf Hf O Hf Hf O O Hf O La La Sr O O O La O O Sr O Sr O Sr O La O", "tags": "101000111111111001111000110001010101111100111011101011100000001001110000112112112122122211111222121211211222112211112222212112211111212222212221111111111111111111", "positions_angstrom": [[6.466, 4.767, 12.147], [4.009, 0.845, 5.606], [0.857, 3.678, 12.018], [4.506, 9.771, 5.721], [3.148, 3.468, 6.074], [2.521, 4.906, 6.67], [3.817, 5.066, 9.599], [8.885, 2.977, 9.1], [5.96, 7.352, 14.938], [9.557, 6.205, 12.143], [10.245, 1.522, 12.859], [8.595, 8.875, 9.479], [2.47, 4.989, 10.548], [0.769, 8.125, 12.796], [4.373, 7.112, 15.062], [4.399, 2.02, 7.966], [7.486, 9.611, 5.913], [3.985, 2.193, 9.562], [3.163, 10.434, 12.798], [4.366, 0.898, 10.482], [3.925, 5.879, 14.106], [7.993, 0.663, 5.771], [10.472, 0.589, 6.156], [8.596, 8.468, 5.498], [7.699, 9.112, 10.795], [6.682, 7.756, 11.258], [9.773, 7.464, 6.054], [3.448, 8.718, 5.01], [9.188, 4.302, 8.184], [4.296, 10.241, 11.641], [3.411, 1.947, 6.669], [7.29, 3.514, 11.584], [0.634, 7.739, 5.165], [10.106, 2.661, 11.792], [2.069, 1.305, 7.327], [4.119, 8.682, 11.04], [3.395, 3.308, 12.438], [10.149, 7.65, 11.77], [2.294, 3.53, 11.311], [7.538, 3.283, 9.986], [2.666, 6.396, 5.962], [0.243, 10.16, 8.551], [8.816, 8.63, 12.019], [2.435, 2.464, 10.055], [8.776, 3.541, 12.285], [9.349, 5.873, 5.981], [6.08, 9.486, 9.796], [3.163, 10.06, 14.429], [0.283, 7.897, 10.233], [8.902, 1.745, 8.05], [4.662, 3.681, 9.842], [9.834, 4.478, 6.695], [4.528, 6.278, 10.442], [6.991, 0.667, 12.571], [9.989, 2.511, 10.187], [1.863, 9.152, 6.85], [10.144, 7.732, 7.631], [6.03, 9.548, 5.14], [9.42, 3.087, 5.89], [0.948, 4.583, 6.844], [9.185, 1.55, 6.449], [3.348, 5.159, 8.027], [5.333, 7.723, 10.288], [7.209, 9.273, 7.475], [2.166, 7.961, 5.736], [5.625, 10.266, 12.564], [10.105, 8.682, 8.962], [6.524, 2.239, 12.324], [1.078, 0.036, 7.212], [4.611, 9.432, 7.319], [5.838, 8.989, 8.273], [5.655, 7.423, 8.662], [6.371, 3.07, 18.183], [2.937, 8.182, 19.389], [1.745, 4.402, 23.938], [3.628, 5.745, 19.022], [8.196, 8.154, 19.635], [4.184, 0.893, 23.988], [8.423, 1.477, 17.376], [8.515, 4.356, 19.897], [1.78, 2.656, 21.981], [7.719, 0.376, 13.927], [1.744, 0.902, 23.934], [6.997, 7.897, 23.938], [0.581, 0.835, 20.419], [5.622, 4.397, 22.464], [0.374, 4.399, 22.462], [8.29, 6.146, 23.562], [0.833, 4.418, 20.259], [7.077, 2.844, 20.01], [6.314, 6.179, 18.083], [9.99, 4.502, 18.497], [1.813, 3.655, 15.96], [4.187, 4.395, 23.988], [5.621, 0.895, 22.465], [9.435, 0.898, 23.99], [5.5, 9.426, 18.229], [1.782, 9.647, 21.98], [0.415, 9.377, 18.024], [9.438, 4.397, 23.988], [4.07, 0.474, 15.457], [0.573, 7.806, 20.327], [9.753, 2.65, 22.172], [7.254, 4.645, 14.939], [8.881, 8.173, 15.787], [8.288, 9.645, 23.564], [9.758, 9.65, 22.174], [4.505, 2.645, 22.175], [7.028, 9.828, 19.605], [5.991, 4.525, 20.428], [7.032, 6.148, 21.979], [9.756, 6.148, 22.169], [2.585, 0.665, 18.854], [2.991, 4.717, 17.15], [5.777, 7.708, 20.275], [6.737, 4.575, 16.865], [8.287, 2.647, 23.565], [4.507, 9.644, 22.172], [7.033, 9.642, 21.981], [6.996, 4.399, 23.935], [1.746, 7.896, 23.932], [1.462, 9.614, 19.688], [1.783, 6.144, 21.976], [9.284, 8.254, 17.683], [1.188, 5.632, 18.019], [4.507, 6.145, 22.172], [0.371, 0.901, 22.465], [5.787, 1.013, 20.244], [3.049, 3.125, 18.403], [6.752, 1.349, 16.431], [1.894, 6.308, 19.842], [1.682, 2.423, 19.788], [9.438, 7.896, 23.984], [8.192, 1.195, 19.412], [0.374, 7.896, 22.46], [5.625, 7.895, 22.465], [3.038, 6.144, 23.56], [3.037, 2.647, 23.563], [4.187, 7.894, 23.988], [7.397, 6.224, 19.846], [3.038, 9.644, 23.562], [7.03, 2.646, 21.982], [6.994, 0.896, 23.935], [4.66, 7.507, 18.576], [0.27, 2.579, 18.392], [7.61, 6.489, 13.34], [4.772, 1.358, 17.751], [6.659, 9.566, 15.645], [7.742, 0.202, 11.214], [1.674, 10.244, 14.97], [3.896, 6.837, 16.619], [4.962, 3.719, 13.912], [9.832, 1.248, 16.002], [8.691, 3.65, 17.086], [9.63, 3.321, 14.695], [4.815, 4.09, 16.331], [9.997, 9.918, 14.026], [8.07, 9.886, 17.748], [2.701, 6.955, 12.267], [3.635, 8.468, 14.456], [1.524, 1.349, 16.602], [8.973, 6.244, 18.223]]}, "structure_after_r2SCAN": {"cell_angstrom": [10.5, 10.5, 29.0], "elements": "O O O Si O Si Si Si O O O O O O Si O Si Si O O O O O O Si O Si O O Si Si Si O Si O O O Si Si O O O O O O O O Si O O O Si O Si O O O O O O Si O Si O Si O Si O Si O Si O O O O O O O Hf O O O O O O Hf Hf Hf O Hf O Hf O O Hf O O O O O O O O O O Hf O O Hf O O O O Hf O Hf Hf O O O O Hf O Hf O O Hf O O O Hf Hf O O Hf Hf Hf Hf O Hf Hf O O Hf O La La Sr O O O La O O Sr O Sr O Sr O La O", "tags": "101000111111111001111000110001010101111100111011101011100000001001110000112112112122122211111222121211211222112211112222212112211111212222212221111111111111111111", "positions_angstrom": [[6.508, 4.806, 12.058], [4.009, 0.845, 5.606], [0.848, 3.748, 11.96], [4.506, 9.771, 5.721], [3.148, 3.468, 6.074], [2.521, 4.906, 6.67], [3.838, 5.078, 9.588], [8.889, 2.978, 9.078], [6.045, 7.4, 14.833], [9.673, 6.233, 12.146], [10.338, 1.548, 12.766], [8.602, 8.836, 9.447], [2.486, 5.007, 10.517], [0.824, 8.213, 12.741], [4.456, 7.194, 14.916], [4.399, 2.02, 7.966], [7.486, 9.611, 5.913], [4.0, 2.217, 9.551], [3.183, 10.503, 12.697], [4.415, 0.92, 10.434], [3.97, 5.958, 13.991], [7.993, 0.663, 5.771], [10.472, 0.589, 6.156], [8.596, 8.468, 5.498], [7.72, 9.118, 10.759], [6.71, 7.767, 11.238], [9.773, 7.464, 6.054], [3.448, 8.718, 5.01], [9.188, 4.302, 8.184], [4.333, 10.264, 11.583], [3.411, 1.947, 6.669], [7.31, 3.535, 11.522], [0.634, 7.739, 5.165], [10.139, 2.685, 11.719], [2.069, 1.305, 7.327], [4.145, 8.7, 11.001], [3.376, 3.311, 12.412], [10.208, 7.691, 11.742], [2.291, 3.555, 11.283], [7.534, 3.273, 9.934], [2.666, 6.396, 5.962], [0.243, 10.16, 8.551], [8.852, 8.641, 11.968], [2.451, 2.489, 10.027], [8.794, 3.535, 12.206], [9.349, 5.873, 5.981], [6.109, 9.492, 9.78], [3.226, 10.123, 14.316], [0.326, 7.909, 10.202], [8.902, 1.745, 8.05], [4.687, 3.699, 9.826], [9.834, 4.478, 6.695], [4.544, 6.285, 10.435], [7.025, 0.7, 12.488], [10.028, 2.535, 10.122], [1.863, 9.152, 6.85], [10.144, 7.732, 7.631], [6.03, 9.548, 5.14], [9.42, 3.087, 5.89], [0.948, 4.583, 6.844], [9.185, 1.55, 6.449], [3.348, 5.159, 8.027], [5.354, 7.725, 10.288], [7.209, 9.273, 7.475], [2.166, 7.961, 5.736], [5.666, 10.286, 12.504], [10.117, 8.682, 8.952], [6.529, 2.261, 12.24], [1.078, 0.036, 7.212], [4.611, 9.432, 7.319], [5.838, 8.989, 8.273], [5.655, 7.423, 8.662], [6.465, 3.205, 18.013], [3.071, 8.3, 19.192], [1.912, 4.528, 23.715], [3.745, 5.851, 18.829], [8.342, 8.266, 19.425], [4.351, 1.018, 23.765], [8.583, 1.58, 17.164], [8.669, 4.47, 19.703], [1.947, 2.781, 21.758], [7.783, 0.432, 13.827], [1.911, 1.027, 23.711], [7.164, 8.022, 23.716], [0.723, 0.946, 20.196], [5.789, 4.522, 22.242], [0.54, 4.524, 22.24], [8.457, 6.271, 23.34], [0.971, 4.532, 20.036], [7.244, 2.963, 19.797], [6.436, 6.297, 17.883], [10.115, 4.616, 18.293], [1.888, 3.825, 15.735], [4.354, 4.52, 23.766], [5.788, 1.02, 22.243], [9.602, 1.023, 23.767], [5.636, 9.523, 18.009], [1.949, 9.772, 21.757], [0.554, 9.473, 17.795], [9.604, 4.522, 23.765], [4.125, 0.59, 15.297], [0.701, 7.933, 20.108], [9.92, 2.775, 21.95], [7.361, 4.698, 14.785], [8.951, 8.212, 15.604], [8.455, 9.77, 23.341], [9.925, 9.776, 21.952], [4.672, 2.77, 21.952], [7.176, 9.932, 19.382], [6.155, 4.655, 20.215], [7.199, 6.273, 21.756], [9.923, 6.273, 21.946], [2.702, 0.783, 18.625], [3.071, 4.858, 16.946], [5.926, 7.831, 20.062], [6.83, 4.682, 16.698], [8.454, 2.772, 23.342], [4.674, 9.769, 21.949], [7.2, 9.767, 21.758], [7.163, 4.524, 23.712], [1.913, 8.021, 23.709], [1.595, 9.725, 19.456], [1.95, 6.269, 21.753], [9.414, 8.347, 17.483], [1.302, 5.775, 17.813], [4.674, 6.27, 21.949], [0.538, 1.026, 22.242], [5.94, 1.126, 20.017], [3.128, 3.236, 18.148], [6.878, 1.456, 16.288], [2.023, 6.436, 19.631], [1.791, 2.539, 19.563], [9.605, 8.02, 23.762], [8.342, 1.31, 19.202], [0.541, 8.022, 22.237], [5.792, 8.02, 22.242], [3.205, 6.27, 23.338], [3.204, 2.772, 23.341], [4.354, 8.02, 23.766], [7.54, 6.335, 19.638], [3.205, 9.769, 23.34], [7.197, 2.771, 21.759], [7.161, 1.021, 23.712], [4.787, 7.613, 18.387], [0.367, 2.683, 18.18], [7.701, 6.546, 13.29], [4.907, 1.466, 17.623], [6.715, 9.65, 15.521], [7.78, 0.217, 11.141], [1.744, 10.241, 14.886], [3.959, 6.953, 16.465], [5.02, 3.798, 13.799], [9.97, 1.384, 15.781], [8.795, 3.755, 16.911], [9.847, 3.522, 14.556], [4.911, 4.217, 16.155], [10.064, 9.984, 13.939], [8.218, 9.988, 17.543], [2.704, 6.98, 12.202], [3.749, 8.554, 14.307], [1.668, 1.476, 16.384], [9.085, 6.344, 18.015]]}, "run_times": ["melt and quench of 2 cells with the learned potential PET-MAD, 64 runs (162 atoms): 2,197 to 5,242 s each on 4 vCPUs (AMD EPYC, Intel Xeon).", "r²SCAN relaxation, 128 runs (162 atoms): 117 to 1,333 s each on 16 vCPUs (AMD EPYC, Intel Xeon).", "HSE06 single point, 4 runs (162 atoms): 443 to 691 s each on 16 vCPUs (AMD EPYC)."]}